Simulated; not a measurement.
{"formula": "Mn3Fe2Si3", "space_group": "P6_3/mcm", "property": "surface energy and work function", "of": {"face": "(1 0 -1 0)", "termination": "Si, with Fe at 0.41 Å beneath it as cut"}, "method": {"name": "r²SCAN on a slab", "program": "dft", "known_error": "In our r²SCAN tests on four faces of Fe and Ni, work functions were 0.25 to 1.0 eV too low, and Fe's mean surface energy matched measurement; other magnets' are untested."}, "notes": ["The slab was started in the crystal's magnetic order, and no other was tried at the face.", "The surface stress is rough: in our test on one face of a metal, it went from 0.8 to 1.9 N/m with the mesh and the thickness.", "The moments are sizes, for each element's outermost atoms, however deep those lie. Each is within a sphere whose radius is about 0.4 of its atom's shortest bond, so a change in that bond at the face changes the value by that alone.", "The cut breaks 24.6 Fe–Si (2.41 Å), 24.6 Mn–Fe (2.94 Å) and 12.3 Mn–Si (2.49 Å) bonds per nm², for the two new faces together.", "The slab is bare and stoichiometric. A learned potential (PET-OMat) chose its cut and starting positions, from which r²SCAN relaxed it. A reconstruction may have been missed, and no other thickness was tried.", "The remaining notes are on the crystal's structure and ground state.", "r²SCAN can give a metal moments that are too large, or that the real one lacks, and can choose the wrong order.", "r²SCAN's large moments on Mn made several metals' volumes over 5% too large in our tests."], "structure": {"cell": {"a": 6.919, "c": 4.702}, "sites": [["Mn", "6g", 0.2384, 0, 0.25], ["Fe", "4d", "1/3", "2/3", 0], ["Si", "6g", 0.5978, 0, 0.25]], "relaxed_in": "r²SCAN", "starting_structure": "a calculated one from the Open Quantum Materials Database", "slab": {"atoms": 32, "thickness_A": 12.0, "surface_cell": {"a": 4.7, "b": 6.92, "gamma": 90.0}}}, "values": {"surface_energy_J_per_m2": 2.05, "work_function_eV": 4.91, "tensile_surface_stress_averaged_over_directions_N_per_m": 2.0, "outer_atoms_move_out_from_slab_middle_A": {"Si": 0.12}, "moment_within_spheres_of_topmost_atoms_μB": {"Fe": 2.24, "Mn": 3.58}, "their_moment_within_spheres_in_the_crystal_μB": {"Fe": 1.89, "Mn": 3.2}}, "ground_state": {"method": "r²SCAN", "program": "dft", "energy_above_hull_meV_per_atom": 0, "magnetic_order": "ferromagnetic"}, "run_times": {"this_property": ["The learned potential PET-OMat, first guess at the structure, which DFT may not use (16 atoms): 8 s on 4 vCPUs (AMD EPYC).", "The learned potential PET-OMat, screening and relaxations of candidate slabs, 3 runs (at most 96 atoms): from 52 s (1 face) to 2.4 min (11 faces) on 16 vCPUs, summing to 4.3 min.", "r²SCAN relaxation in a fixed cell, 5 runs (spin-polarised, cell with vacuum): from 56 s (32 atoms, 48 k-points, 4 steps) to 3.2 min (48 atoms, 30 k-points, 5 steps) on 16 vCPUs (AMD EPYC), summing to 10 min.", "r²SCAN single point, 8 runs (spin-polarised): from 22 s (16 atoms, 896 k-points) to 3.0 min (48 atoms, 56 k-points, cell with vacuum) on 16 vCPUs (AMD EPYC), summing to 13 min.", "Together these used 7.2 vCPU-hours.", "These runs were for 5 cuts of its faces together."]}}